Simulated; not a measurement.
{"formula": "Ag2SeO3", "space_group": "P2_1/c", "property": "point defect", "of": {"defect": "Cl on O's site", "site": ["O", "4e", 0.2739, 0.5347, 0.313]}, "method": {"name": "HSE06 supercell at one k-point, with the atoms held where r²SCAN left them after a search in PBEsol, and corrected for its size", "program": "VASP 6.6.1, with our DFT code for the band gap and the permittivities, and pydefect 0.10.1 for the correction", "known_error": "Twenty donors' levels were 0.13 eV from measured ones on average, but the eight deeper than 0.1 eV were 0.3 off and the worst 1.2."}, "notes": ["Only the nearest neighbours are listed, so longer bonds may be left out.", "The remaining notes are on the crystal's structure and ground state.", "r²SCAN puts Cu's and Ag's filled d levels too high, so such a compound's gap is typically 0.8 to 1.5 eV too narrow, and can close."], "caution": "Some of these results are doubtful; see the notes after them.", "values": {"host_band_gap_eV": 3.35, "stable_charges": [1, 0, -1], "transition_levels": [{"charges": "+1/0", "above_valence_band_eV": 1.81, "below_conduction_band_eV": 1.53}, {"charges": "0/-1", "above_valence_band_eV": 2.12, "below_conduction_band_eV": 1.23}]}, "structure": {"cell": {"a": 4.821, "b": 10.358, "c": 6.986, "beta": 89.7}, "sites": [["Ag", "4e", 0.2293, 0.0848, 0.1271], ["Ag", "4e", 0.2217, 0.7492, 0.0965], ["Se", "4e", 0.2515, 0.0924, 0.6578], ["O", "4e", 0.1034, 0.6064, 0.8557], ["O", "4e", 0.2739, 0.5347, 0.313], ["O", "4e", 0.3124, 0.2186, 0.812]], "relaxed_in": "r²SCAN", "starting_structure": "a calculated one from the Materials Project"}, "ground_state": {"method": "r²SCAN", "program": "our DFT code", "energy_above_hull_meV_per_atom": 0, "magnetic_order": "none"}, "notes_on_the_results": {"notes": ["Charges from +1 to −1 were calculated, in a supercell of 96 atoms whose images lie 11.9 Å apart. There, at one mean-value k-point, away from Γ, VASP relaxed 13 defect structures with PBEsol, and then, with r²SCAN, the best at each charge that the defect held. A relaxation stops, often at its first step in the second functional, once it is predicted to gain under 4 meV more in the first or 8 meV in the second, and that gain is counted. One that runs out of steps may have up to 50 meV left. The size correction (after Kumagai and Oba) uses a static permittivity of 8.4 to 11.7 by axis. Of three sites it is on the one that is lowest at a charge of +1, by 0.08 and 0.26 eV in PBEsol. Its other charges were started only there, and on another site its levels may differ.", "VASP then ran HSE06 on three of the defect's structures and on the perfect cell, with the atoms held. Those are the states that were stable in r²SCAN or might become so, and the hybrid hasn't tested any other charge. The valence-band top is the perfect cell's highest level, moved by r²SCAN's step from its k-point to the true top, and the gap of 3.3 eV is HSE06's by our DFT code.", "As the Fermi level rises through the gap, the defect's charge goes from +1 to 0, then −1. (+1/0) lies 1.81 eV above the valence-band top and 1.53 eV below the conduction-band bottom. (0/−1) lies 2.12 eV above the valence-band top and 1.23 eV below the conduction-band bottom.", "Counting from the valence-band top, the study from r²SCAN's energies, in the same gap, has (+1/0) at 1.69 eV; (0/−1) at 2.15 eV.", "At a charge of +1, it has 1 Se at 2.49 Å and 5 Ag at 2.68 to 3.01 Å, where O had 1 Se at 1.71 Å and 4 Ag at 2.49 to 2.70 Å, and lies 0.5 Å off the site. At a charge of 0, with one unpaired electron and 72% of the atoms' spin on one Se and two O, it has 5 Ag at 2.57 to 2.86 Å, 1 Se at 3.08 Å and 1 O at 3.12 Å, where O had 1 Se at 1.71 Å, 4 Ag at 2.49 to 2.70 Å and 1 O at 2.62 Å, and lies 0.6 Å off the site, and one Se atom has moved 1.0 Å away from the defect's site. At a charge of −1, it has 5 Ag at 2.54 to 2.88 Å, where O had 1 Se at 1.71 Å and 4 Ag at 2.49 to 2.70 Å (of which 1 Se is now 3.27 Å away), and lies 0.7 Å off the site, and one Se atom has moved 1.2 Å away from the defect's site.", "At a charge of −1 at least one starting structure didn't settle, or rearranged the whole cell, and is left out.", "HSE06 often makes so wide a gap too narrow, by a few tenths of an eV or, in the widest, by over 2 eV, so levels may lie further from one edge or both than is given, and one just inside the true gap may be missed."]}, "run_times": {"this_property": ["Our DFT code, r²SCAN single point (24 atoms, 36 k-points): 17 s on 4 vCPUs (AMD EPYC).", "Our DFT code, HSE06 single point with band energies (24 atoms, 45 k-points, bands at 3 k-points): 5.8 min on 16 vCPUs (AMD EPYC).", "Our DFT code, r²SCAN single point with band energies (24 atoms, 72 k-points, bands at 4 k-points): 13 s on 16 vCPUs (AMD EPYC).", "Our DFT code, r²SCAN DFPT Γ-point phonons, permittivity and Born charges with their ground state (24 atoms, 48 k-points, further k-points of its own for the field's response): 2.4 min on 16 vCPUs (AMD EPYC).", "pydefect, finite-size charge corrections, 14 runs: 3 s each on 4 vCPUs (AMD EPYC), summing to 42 s.", "Its runs, timed or not, include those on the perfect crystal, and the semilocal search for the defect's structures."]}}